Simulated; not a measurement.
{"formula": "RbCuC2", "space_group": "P4_2/mmc", "property": "electric field gradients and quadrupole couplings", "method": {"name": "r²SCAN", "program": "dft", "known_error": "In our tests on 74 crystals, 83 quadrupole couplings of various elements lay typically 10% from the measured ones, and within 25% four times in five, though small ones can be far off."}, "notes": ["The gradients are for atoms at rest. Vzz is the tensor's principal value of largest size. A coupling is the size of eQVzz/h, for the isotope's tabulated quadrupole moment Q (Stone, IAEA, INDC(NDS)-0833, 2021).", "The remaining notes are on the crystal's structure and ground state.", "In an intermetallic compound, boride, carbide or silicide of a transition metal, the gap in r²SCAN can be too wide as well as too narrow."], "structure": {"cell": {"a": 4.892, "c": 8.334}, "sites": [["Rb", "2e", 0, 0, 0.25], ["Cu", "2b", 0.5, 0.5, 0], ["C", "4k", 0.1274, 0.5, 0.5]], "relaxed_in": "r²SCAN", "starting_structure": "a measured one from the Crystallography Open Database"}, "values": {"sites": {"Rb": {"Vzz_1e21_V_per_m2": -1.03, "asymmetry": 0.0, "isotope": "87Rb", "quadrupole_coupling_size_MHz": 3.33, "highest_NQR_line_MHz": 1.67}, "Cu": {"Vzz_1e21_V_per_m2": -18.9, "asymmetry": 0.07, "Vzz_axis": "at right angles to c (towards a neighbouring C)", "isotope": "63Cu", "quadrupole_coupling_size_MHz": 100, "highest_NQR_line_MHz": 50.2}, "C": {"Vzz_1e21_V_per_m2": -5.2, "asymmetry": 0.02}}}, "ground_state": {"method": "r²SCAN", "program": "dft", "energy_above_hull_meV_per_atom": 264, "magnetic_order": "none"}, "notes_on_the_results": {"notes": ["Among the atoms of Cu, Vzz lies along 2 different directions.", "By Löwdin's projections, Cu's d orbitals hold 9.66 electrons, and dxy + dx²−y² − (dxz + dyz)/2 − dz² is +0.26, with z along the axis of Vzz. These counts move charge from anions to cations, so they compare only between sites with like neighbours, and to about 0.03 electron. A positive imbalance makes Vzz more positive, but uneven p orbitals, which aren't counted, often outweigh it."]}, "run_times": {"this_property": ["r²SCAN single point with electric field gradients (8 atoms, 192 k-points): 8 s on 4 vCPUs (AMD EPYC).", "r²SCAN single point (8 atoms, 192 k-points): 9 s on 4 vCPUs (AMD EPYC).", "Together these used 68 vCPU-seconds."]}}